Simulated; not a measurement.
{"series": "Responses to fields and strains: AlN with n Mg on cation sites and n Hf on cation sites, in a cell of 48 formula units, with the dopants in quasi-random arrangement 2, stress-free", "what_changes": "the number n", "about": "These values are gathered from the members' own records, and the series may have further members that aren't given here. A pair of members is compared in the methods that have both. The methods disagree on it if two put it in opposite orders, each by more than any stated margin, and it's otherwise too close to tell if one is within that margin. Signs are counted likewise. A percentage is null where the mean size is within the margin. Agreement between methods doesn't show that they're right.", "quantities": [{"quantity": "the wurtzite phase's static permittivity along c", "methods_and_checks": ["DFT, for one domain at 0 K, from structures that the learned potential PET-MAD proposed. Each functional has its own relaxations. Against measurements, the static permittivity of stress-free cells in r²SCAN+rVV10 had errors of −35 to +15% (9 values) in AlN and its alloys."], "members": [{"member": "n = 0 (Al48N48)", "r²SCAN+rVV10": 9.15, "r²SCAN": 9.17, "PBEsol": 9.79, "LDA": 9.53, "HSE06": 9.15}, {"member": "n = 6 (Al36Mg6Hf6N48)", "r²SCAN+rVV10": 11.22, "r²SCAN": 11.21, "PBEsol": 12.04, "LDA": 11.8, "HSE06": 11.31}, {"member": "n = 12 (Al24Mg12Hf12N48)", "r²SCAN+rVV10": 15.61, "r²SCAN": 15.37, "PBEsol": 17.3, "LDA": 17.25, "HSE06": 15.92}], "agreement": {"margin": 0.05, "all methods": {"on_each_member's_sign": {"agree": 3, "disagree": 0}, "on_each_pair's_order": {"agree": 3, "disagree": 0}}, "r²SCAN against r²SCAN+rVV10": {"on_each_member's_sign": {"agree": 3, "disagree": 0}, "on_each_pair's_order": {"agree": 3, "disagree": 0}, "mean_difference": -0.0767, "mean_absolute_difference_as_percent_of_the_mean_size": 0.8, "mean_absolute_difference_in_changes_between_members_as_percent_of_their_mean_size": 4.0}, "PBEsol against r²SCAN+rVV10": {"on_each_member's_sign": {"agree": 3, "disagree": 0}, "on_each_pair's_order": {"agree": 3, "disagree": 0}, "mean_difference": 1.05, "mean_absolute_difference_as_percent_of_the_mean_size": 8.8, "mean_absolute_difference_in_changes_between_members_as_percent_of_their_mean_size": 16.3}, "LDA against r²SCAN+rVV10": {"on_each_member's_sign": {"agree": 3, "disagree": 0}, "on_each_pair's_order": {"agree": 3, "disagree": 0}, "mean_difference": 0.867, "mean_absolute_difference_as_percent_of_the_mean_size": 7.2, "mean_absolute_difference_in_changes_between_members_as_percent_of_their_mean_size": 19.5}, "HSE06 against r²SCAN+rVV10": {"on_each_member's_sign": {"agree": 3, "disagree": 0}, "on_each_pair's_order": {"agree": 3, "disagree": 0}, "mean_difference": 0.133, "mean_absolute_difference_as_percent_of_the_mean_size": 1.1, "mean_absolute_difference_in_changes_between_members_as_percent_of_their_mean_size": 4.8}}}, {"quantity": "the wurtzite phase's e33, in C/m²", "methods_and_checks": ["DFT, for one domain at 0 K, from structures that the learned potential PET-MAD proposed. Each functional has its own relaxations. Against measurements, the constants e of stress-free cells in r²SCAN+rVV10 had errors of −13 to +24% (14 values) in AlN and its alloys."], "members": [{"member": "n = 0 (Al48N48)", "r²SCAN+rVV10": 1.51, "r²SCAN": 1.46, "PBEsol": 1.59, "LDA": 1.64, "HSE06": 1.53}, {"member": "n = 6 (Al36Mg6Hf6N48)", "r²SCAN+rVV10": 2.26, "r²SCAN": 2.18, "PBEsol": 2.34, "LDA": 2.44, "HSE06": 2.3}, {"member": "n = 12 (Al24Mg12Hf12N48)", "r²SCAN+rVV10": 3.44, "r²SCAN": 3.32, "PBEsol": 3.64, "LDA": 3.79, "HSE06": 3.45}], "agreement": {"margin": 0.015, "all methods": {"on_each_member's_sign": {"agree": 3, "disagree": 0}, "on_each_pair's_order": {"agree": 3, "disagree": 0}}, "r²SCAN against r²SCAN+rVV10": {"on_each_member's_sign": {"agree": 3, "disagree": 0}, "on_each_pair's_order": {"agree": 3, "disagree": 0}, "mean_difference": -0.0833, "mean_absolute_difference_as_percent_of_the_mean_size": 3.5, "mean_absolute_difference_in_changes_between_members_as_percent_of_their_mean_size": 3.6}, "PBEsol against r²SCAN+rVV10": {"on_each_member's_sign": {"agree": 3, "disagree": 0}, "on_each_pair's_order": {"agree": 3, "disagree": 0}, "mean_difference": 0.12, "mean_absolute_difference_as_percent_of_the_mean_size": 5.0, "mean_absolute_difference_in_changes_between_members_as_percent_of_their_mean_size": 6.2}, "LDA against r²SCAN+rVV10": {"on_each_member's_sign": {"agree": 3, "disagree": 0}, "on_each_pair's_order": {"agree": 3, "disagree": 0}, "mean_difference": 0.22, "mean_absolute_difference_as_percent_of_the_mean_size": 9.2, "mean_absolute_difference_in_changes_between_members_as_percent_of_their_mean_size": 11.4}, "HSE06 against r²SCAN+rVV10": {"on_each_member's_sign": {"agree": 3, "disagree": 0}, "on_each_pair's_order": {"agree": 3, "disagree": 0}, "mean_difference": 0.0233, "mean_absolute_difference_as_percent_of_the_mean_size": 1.0, "mean_absolute_difference_in_changes_between_members_as_percent_of_their_mean_size": 1.6}}}, {"quantity": "the wurtzite phase's d33 with its plane clamped, in pm/V", "methods_and_checks": ["DFT, for one domain at 0 K, from structures that the learned potential PET-MAD proposed. Each functional has its own relaxations. Against measurements, the constants d of stress-free cells in r²SCAN+rVV10 had errors of −22 to +28% (9 values) in AlN and its alloys."], "members": [{"member": "n = 0 (Al48N48)", "r²SCAN+rVV10": 3.92, "r²SCAN": 3.81, "PBEsol": 4.48, "LDA": 4.43, "HSE06": 4.02}, {"member": "n = 6 (Al36Mg6Hf6N48)", "r²SCAN+rVV10": 8.74, "r²SCAN": 8.4, "PBEsol": 9.98, "LDA": 10.04, "HSE06": 9.08}, {"member": "n = 12 (Al24Mg12Hf12N48)", "r²SCAN+rVV10": 22.14, "r²SCAN": 21.2, "PBEsol": 27.0, "LDA": 27.12, "HSE06": 22.54}], "agreement": {"margin": 0.05, "all methods": {"on_each_member's_sign": {"agree": 3, "disagree": 0}, "on_each_pair's_order": {"agree": 3, "disagree": 0}}, "r²SCAN against r²SCAN+rVV10": {"on_each_member's_sign": {"agree": 3, "disagree": 0}, "on_each_pair's_order": {"agree": 3, "disagree": 0}, "mean_difference": -0.463, "mean_absolute_difference_as_percent_of_the_mean_size": 4.0, "mean_absolute_difference_in_changes_between_members_as_percent_of_their_mean_size": 4.6}, "PBEsol against r²SCAN+rVV10": {"on_each_member's_sign": {"agree": 3, "disagree": 0}, "on_each_pair's_order": {"agree": 3, "disagree": 0}, "mean_difference": 2.22, "mean_absolute_difference_as_percent_of_the_mean_size": 19.1, "mean_absolute_difference_in_changes_between_members_as_percent_of_their_mean_size": 23.6}, "LDA against r²SCAN+rVV10": {"on_each_member's_sign": {"agree": 3, "disagree": 0}, "on_each_pair's_order": {"agree": 3, "disagree": 0}, "mean_difference": 2.26, "mean_absolute_difference_as_percent_of_the_mean_size": 19.5, "mean_absolute_difference_in_changes_between_members_as_percent_of_their_mean_size": 24.5}, "HSE06 against r²SCAN+rVV10": {"on_each_member's_sign": {"agree": 3, "disagree": 0}, "on_each_pair's_order": {"agree": 3, "disagree": 0}, "mean_difference": 0.28, "mean_absolute_difference_as_percent_of_the_mean_size": 2.4, "mean_absolute_difference_in_changes_between_members_as_percent_of_their_mean_size": 1.6}}}, {"quantity": "the wurtzite phase's thickness coupling kt², in %", "methods_and_checks": ["DFT, for one domain at 0 K, from structures that the learned potential PET-MAD proposed. Each functional has its own relaxations. Against measurements, the coupling of stress-free cells in r²SCAN+rVV10 had errors of −4 to +94% (7 values) in AlN and its alloys."], "members": [{"member": "n = 0 (Al48N48)", "r²SCAN+rVV10": 6.8, "r²SCAN": 6.4, "PBEsol": 7.6, "LDA": 7.9, "HSE06": 7.1}, {"member": "n = 6 (Al36Mg6Hf6N48)", "r²SCAN+rVV10": 16.6, "r²SCAN": 15.6, "PBEsol": 18.0, "LDA": 19.0, "HSE06": 17.3}, {"member": "n = 12 (Al24Mg12Hf12N48)", "r²SCAN+rVV10": 35.5, "r²SCAN": 34.1, "PBEsol": 39.1, "LDA": 40.2, "HSE06": 35.6}], "agreement": {"margin": 0.15, "all methods": {"on_each_member's_sign": {"agree": 3, "disagree": 0}, "on_each_pair's_order": {"agree": 3, "disagree": 0}}, "r²SCAN against r²SCAN+rVV10": {"on_each_member's_sign": {"agree": 3, "disagree": 0}, "on_each_pair's_order": {"agree": 3, "disagree": 0}, "mean_difference": -0.933, "mean_absolute_difference_as_percent_of_the_mean_size": 4.8, "mean_absolute_difference_in_changes_between_members_as_percent_of_their_mean_size": 3.5}, "PBEsol against r²SCAN+rVV10": {"on_each_member's_sign": {"agree": 3, "disagree": 0}, "on_each_pair's_order": {"agree": 3, "disagree": 0}, "mean_difference": 1.93, "mean_absolute_difference_as_percent_of_the_mean_size": 9.8, "mean_absolute_difference_in_changes_between_members_as_percent_of_their_mean_size": 9.8}, "LDA against r²SCAN+rVV10": {"on_each_member's_sign": {"agree": 3, "disagree": 0}, "on_each_pair's_order": {"agree": 3, "disagree": 0}, "mean_difference": 2.73, "mean_absolute_difference_as_percent_of_the_mean_size": 13.9, "mean_absolute_difference_in_changes_between_members_as_percent_of_their_mean_size": 12.5}, "HSE06 against r²SCAN+rVV10": {"on_each_member's_sign": {"agree": 3, "disagree": 0}, "on_each_pair's_order": {"agree": 3, "disagree": 0}, "mean_difference": 0.367, "mean_absolute_difference_as_percent_of_the_mean_size": 1.9, "mean_absolute_difference_in_changes_between_members_as_percent_of_their_mean_size": 2.1}}}, {"quantity": "the wurtzite phase's C33, in GPa", "methods_and_checks": ["DFT, for one domain at 0 K, from structures that the learned potential PET-MAD proposed. Each functional has its own relaxations. Against measurements, the stiffness of stress-free cells in r²SCAN+rVV10 had errors of −16 to +14% (19 values) in AlN and its alloys."], "members": [{"member": "n = 0 (Al48N48)", "r²SCAN+rVV10": 384.0, "r²SCAN": 384.0, "PBEsol": 354.0, "LDA": 371.0, "HSE06": 381.0}, {"member": "n = 6 (Al36Mg6Hf6N48)", "r²SCAN+rVV10": 258.0, "r²SCAN": 260.0, "PBEsol": 235.0, "LDA": 243.0, "HSE06": 254.0}, {"member": "n = 12 (Al24Mg12Hf12N48)", "r²SCAN+rVV10": 155.0, "r²SCAN": 157.0, "PBEsol": 135.0, "LDA": 140.0, "HSE06": 153.0}], "agreement": {"margin": 1.5, "all methods": {"on_each_member's_sign": {"agree": 3, "disagree": 0}, "on_each_pair's_order": {"agree": 3, "disagree": 0}}, "r²SCAN against r²SCAN+rVV10": {"on_each_member's_sign": {"agree": 3, "disagree": 0}, "on_each_pair's_order": {"agree": 3, "disagree": 0}, "mean_difference": 1.33, "mean_absolute_difference_as_percent_of_the_mean_size": 0.5, "mean_absolute_difference_in_changes_between_members_as_percent_of_their_mean_size": 0.9}, "PBEsol against r²SCAN+rVV10": {"on_each_member's_sign": {"agree": 3, "disagree": 0}, "on_each_pair's_order": {"agree": 3, "disagree": 0}, "mean_difference": -24.3, "mean_absolute_difference_as_percent_of_the_mean_size": 9.2, "mean_absolute_difference_in_changes_between_members_as_percent_of_their_mean_size": 4.4}, "LDA against r²SCAN+rVV10": {"on_each_member's_sign": {"agree": 3, "disagree": 0}, "on_each_pair's_order": {"agree": 3, "disagree": 0}, "mean_difference": -14.3, "mean_absolute_difference_as_percent_of_the_mean_size": 5.4, "mean_absolute_difference_in_changes_between_members_as_percent_of_their_mean_size": 0.9}, "HSE06 against r²SCAN+rVV10": {"on_each_member's_sign": {"agree": 3, "disagree": 0}, "on_each_pair's_order": {"agree": 3, "disagree": 0}, "mean_difference": -3.0, "mean_absolute_difference_as_percent_of_the_mean_size": 1.1, "mean_absolute_difference_in_changes_between_members_as_percent_of_their_mean_size": 0.9}}}]}